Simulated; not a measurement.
{"what": "the Ga 2p and N 1s XPS lines at a defect", "defect": "a vacancy of N", "place": "6.0 Å into the GaN from interface 2, the N face, (000-1), of GaN under Si₃N₄", "stack": "Si₃N₄ on the polar faces of GaN", "model": "The clean cell has 292 atoms and is 11.5 × 11.5 Å in the plane. It repeats 12 Å of GaN and 11 Å of amorphous Si₃N₄, with no vacuum. In the plane the GaN has r²SCAN's lattice constant (a = 3.184 Å). The film is one small network of about 3.0 g/cm³, which stands in for the glass. 10% of its atoms are H, which its band edges and permittivity leave out. Interface 1 has 13 Ga–N bonds to the film. Interface 2 has seven N–Si bonds to the film, with three threefold N atoms left unbonded to it. Both faces' bonding was chosen by counting electrons, to fill every bond and to offset the crystal's polarisation. In r²SCAN the highest filled level, which lies mostly on N in the film, is 0.4 eV over the channel's valence edge. The cell has one twofold N atom, five fourfold N atoms and one fivefold Si atom. The cell is one of 48 networks that were annealed by switching bonds under a model of springs, with 21 H atoms on chosen sorts of site. The learned potential PET-MAD relaxed the lowest, and r²SCAN chose among eight for a low energy, a clean gap, a small field in the channel and a usual density. The cell was aged until 47 anneals and pushes with PET-MAD proposed nothing that r²SCAN put 0.01 eV lower. r²SCAN then relaxed its atoms and its period. A real interface has many local structures, and this is only one.", "method": "XPS binding energies by ΔSCF in VASP 6.6.1, with plane waves to 420 eV and PAW potentials, in the screened hybrid HSE06, the meta-GGA r²SCAN and the GGA PBEsol, each self-consistent. A binding energy is the total energy with one core electron taken from one atom, less the ground state's, with the atoms held. The valence electrons relax about the hole. The hole is spherical and has no spin, and the other core electrons are frozen, so there are no multiplets, spin–orbit splittings, satellites or widths. The structures were relaxed beforehand in our DFT code's HSE06. The runs have the one k-point (¼, ¼, ¼). The electron leaves the cell, and the hole's periodic images are removed by this study's own solution of Komsa and Pasquarello's model, with the layers' calculated optical permittivities. That leaves a lone hole at its nearest interface, with the thick layer on each side going on for ever, and with any layer of under 8.5 Å between them as it is. No layer has free carriers. The defect has the lowest form that a search found near its site, from starts that were built by rule or proposed by learned potentials. It's named as it was built, and its bonds show what it became. Only a few of the added and near atoms have a hole. Most near ones were picked for a bond to an added atom or for the largest change of their potential in our DFT code, so they aren't typical. Each charge has the spin that a search for lower electronic states found in our DFT code, and keeps it with the hole. Of the charges that stayed at the defect, those given are up to three that HSE06 has lowest as the Fermi level crosses the gap of GaN, with the one at its top, and the neutral one of a bare O vacancy. None under −4 was tried, and those over +4 only for some impurities and added protons. The defect's own images are removed by that model too, with static permittivities, and its cell is lined up with the clean stack at the far atoms. The PAW files are Ga_d, H, N and Si_GW. VASP's warning from BRMIX comes once, as a charged cell's run starts from neutral atoms' densities, and is harmless there. Where mixing didn't settle, a run went on by direct minimisation, and any error from FEXCP is that first try's.", "known_errors": "Against measurements, this study's HSE06 values (r²SCAN's at metals) were off on average by 0.32 eV (28.4%) in 55 shifts of atoms at interfaces or defects (with the right sign in 50 of the 51 of 0.3 eV or more), 0.33 eV (12.1%) in 16 shifts between layers (with the right sign in 16 of the 16 of 0.3 eV or more) and 0.42 eV (42% of a typical shift of 1 eV) in 38 lines counted from another element's or from a metal's Fermi level. Our marks are 25% with nine right signs in ten for each of the first two groups, and 0.5 eV for the third. By those, the first misses. Without GeO₂'s values, whose miss led us to change Ge's PAW file, the first group was 0.29 eV (26.6%) off, and the first misses. 49 more measured values have no calculated one. A measured peak's assignment to a bonding is itself often inferred, and some were measured on another shell, as Ga's and Ge's 3d. Of the shifts in the first two groups, Ga's 6 were 0.39 eV (55%) off, too small. As a test of the frozen core, HSE06's shifts between gas molecules were set against all-electron ΔSCF in PySCF: Ga 2p was, on average over 2 shifts, 0.08 eV (5%) too large; N 1s was, on average over 5 shifts, 0.07 eV (2%) off. In r²SCAN, a cell of twice the area moved six shifts in three clean stacks by up to 0.04 eV (4% of a shift of 1 eV), and a 4 × 4 mesh of k-points by up to 0.01. A shift between two layers includes this model's interface dipole. Its error can only be judged from the band offsets, which have the functional's own error too. In our DFT code's HSE06 its barrier for holes from amorphous Si₃N₄ into GaN, at its (0001) face, is 0.10 eV (23%) over the median of 4 laboratories' measurements, which span 1.6 eV. In our DFT code's HSE06 its barrier for holes from GaN into amorphous Si₃N₄, at its (000-1) face, is 0.51 eV (11% of the latter layer's calculated gap) under the median of 2 laboratories' measurements. Over this study's defects the size checks average 0.02, 0.03 and 0.07 eV at charges 0, ±1 and ±2 (about 9, 3 and 6% of the initial-state changes), though far-reaching forms have none. At ±3 and ±4, where few have one, the correction for the defect's images averages 0.4 eV (25%). No higher charge has one, so those are the least sure. ", "notes": ["No value is given where a run didn't converge or gave no result. That is so in HSE06 for Ga89 in charge +3.", "No value is given where the hole pulls an empty level under the filled ones, and draws electrons into it, which sudden photoemission need not do. That is so in r²SCAN and PBEsol for Ga89 in charge +3, and in PBEsol for N73 in charge +3.", "A hole and its periodic images can pull an empty level under the filled ones, and the lowest state then has electrons in that level, which sudden photoemission need not put there. Where that happened or was likely, or the run didn't settle, the value is instead that of the state which direct minimisation reaches from the ground state's orbitals, with no empty bands, of which VASP warns. That is so in r²SCAN for N73 in charge +3."], "conventions": "A shift is positive where the binding energy is higher, and counts from a layer's mean line in the clean stack: Ga 2p and N 1s from that of the GaN. A mean line is that of the layer's regular inner atoms, with their mean initial state and the mean screening of up to three of them. A shift's initial-state part is that of the core's Kohn–Sham level in the ground state, and its final-state part is the rest, which comes from how the hole is screened. Each binding energy is calculated as a difference from the same line in a gas, and put on an absolute scale by the measured N 1s at 405.56 eV in NH₃ (as given in Huang, J. Chem. Theory Comput., 20, 7990, 2024). A shift uses no measured value. The valence edge of GaN is its bulk's, at the layer's middle in the clean stack, in each functional's own bands, and a crystal's includes spin–orbit coupling. Its distance from this cell's last filled level is our DFT code's, with r²SCAN's for PBEsol. A measurement from the Fermi level is higher by that level's height over the edge. An IAO charge is an atom's charge in our DFT code's intrinsic atomic orbitals, in HSE06, without the hole. Atoms keep their numbers in the clean stack. A depth counts from the plane that divides two layers, which an interface's own atoms can lie on either side of. Interface 1 is the Ga face, (0001), of GaN under Si₃N₄. Interface 2 is the N face, (000-1), of GaN under Si₃N₄. Added atoms follow the last. A change is an atom's binding energy with the defect, less its own in the clean stack. Places in Å count from the defect's centre, with z across the layers. A size check is what a cell of twice the area, relaxed again, would add to a line's initial-state part, going by the potential at that atom in our DFT code's HSE06. The values don't include it.", "mean_lines_of_the_clean_stack": [{"line": "Ga 2p", "layer": "GaN", "inner_atoms": 45, "of_which_a_hole_counts_in_the_mean": 1, "shift_eV": "the zero", "Ga 2p binding energy from the valence edge of GaN, less that of gaseous GaCl₃ from the vacuum, eV": {"HSE06": -11.12, "r²SCAN": -10.55, "PBEsol": -10.24}, "standard_deviation_of_their_initial_state_shifts_in_PBEsol_eV": 0.06, "slope_of_the_layer's_initial_state_shifts_along_z_in_PBEsol_eV_per_nm": -0.04, "part of the line that is screening by the other layers, in the continuum model, eV": 0.02}, {"line": "N 1s", "layer": "GaN", "inner_atoms": 45, "of_which_a_hole_counts_in_the_mean": 1, "shift_eV": "the zero", "N 1s binding energy from the valence edge of GaN, eV": {"HSE06": 395.25, "r²SCAN": 395.7, "PBEsol": 396.15}, "standard_deviation_of_their_initial_state_shifts_in_PBEsol_eV": 0.08, "slope_of_the_layer's_initial_state_shifts_along_z_in_PBEsol_eV_per_nm": -0.04, "part of the line that is screening by the other layers, in the continuum model, eV": 0.02}, {"line": "N 1s", "layer": "amorphous Si₃N₄", "inner_atoms": 38, "of_which_a_hole_counts_in_the_mean": 3, "shift_eV": {"HSE06": 0.13, "r²SCAN": 0.16, "PBEsol": 0.1}, "N 1s binding energy from the valence edge of GaN, eV": {"HSE06": 395.39, "r²SCAN": 395.87, "PBEsol": 396.26}, "standard_deviation_of_their_initial_state_shifts_in_PBEsol_eV": 0.32, "slope_of_the_layer's_initial_state_shifts_along_z_in_PBEsol_eV_per_nm": 0.22, "part of the line that is screening by the other layers, in the continuum model, eV": -0.03}], "the_same_atoms_in_the_clean_stack": [{"atom": "Ga89", "place": "5.9 Å into the GaN from interface 1", "bonds_angstrom": {"N75": 1.937, "N73": 1.948, "N63": 1.949, "N104": 1.95}, "iao_charge": 0.85, "Ga 2p shift, eV": {"HSE06": 0.02, "r²SCAN": 0.02, "PBEsol": 0.02}, "parts_of_PBEsol's_shift_eV": {"initial_state": 0.02, "final_state": 0.0}}, {"atom": "N73", "place": "6.0 Å into the GaN from interface 2", "bonds_angstrom": {"Ga58": 1.941, "Ga86": 1.946, "Ga89": 1.948, "Ga87": 1.954}, "iao_charge": -0.86, "N 1s shift, eV": {"HSE06": 0.07, "r²SCAN": 0.07, "PBEsol": 0.07}, "parts_of_PBEsol's_shift_eV": {"initial_state": 0.04, "final_state": 0.03}}], "with_the_defect": [{"charge": "+3", "net_spin_moment_mu_B": 0, "Fermi levels at which our DFT code's HSE06 has it lowest of the charges that stayed at the defect, in eV over the valence edge of GaN where that layer comes nearest, in a gap of 3.21 eV": [0.0, 0.37], "place": "6.0 Å into the GaN from interface 2", "atoms_with_a_hole": [{"atom": "Ga89", "which": "2.4 Å from the defect's centre", "place": "5.7 Å into the GaN from interface 1", "bonds_angstrom": {"N75": 1.858, "N104": 1.86, "N73": 1.869}, "bond_angles_degrees": [118, 119, 119], "iao_charge": 0.88, "size_check_eV": 0.0}, {"atom": "N73", "which": "3.2 Å from the defect's centre", "place": "5.9 Å into the GaN from interface 2", "bonds_angstrom": {"Ga89": 1.869, "Ga86": 1.958, "Ga58": 1.96, "Ga87": 2.02}, "iao_charge": -0.84, "N 1s shift, eV": {"HSE06": 1.42, "r²SCAN": 1.33}, "change_eV": {"HSE06": 1.34, "r²SCAN": 1.26}, "size_check_eV": 0.0}], "near_atoms_angstrom": {"Ga81": [2.17, 0.61, 0.76], "Ga88": [-0.53, -2.19, 0.77], "Ga89": [-1.6, 1.59, 0.78], "Ga48": [0.01, 0.04, -2.41], "N73": [-3.07, 0.76, -0.03], "N103": [-0.43, -1.8, 2.58], "N96": [1.79, 0.51, 2.58], "Ga108": [0.01, 0.02, 3.18], "N66": [2.19, 2.3, -0.01], "N70": [-2.2, -2.3, -0.05], "N65": [3.1, -0.79, -0.04], "N36": [1.78, 0.52, -2.61], "N104": [-1.32, 1.33, 2.6], "N62": [0.89, -3.08, -0.03], "N43": [-0.45, -1.76, -2.65], "N75": [-0.88, 3.08, -0.05], "N44": [-1.34, 1.29, -2.7]}, "PBEsol's initial-state changes of the near atoms' lines, with no hole, eV": {"Ga81 2p": 1.91, "Ga88 2p": 1.92, "Ga89 2p": 1.93, "Ga48 2p": 1.9, "N73 1s": 1.32, "N103 1s": 1.32, "N96 1s": 1.32, "Ga108 2p": 1.16, "N66 1s": 1.28, "N70 1s": 1.29, "N65 1s": 1.27, "N36 1s": 1.33, "N104 1s": 1.31, "N62 1s": 1.27, "N43 1s": 1.27, "N75 1s": 1.29, "N44 1s": 1.26}}, {"charge": "+1", "net_spin_moment_mu_B": 0, "Fermi levels at which our DFT code's HSE06 has it lowest of the charges that stayed at the defect, in eV over the valence edge of GaN where that layer comes nearest, in a gap of 3.21 eV": [0.38, 3.03], "place": "6.0 Å into the GaN from interface 2", "atoms_with_a_hole": [{"atom": "Ga89", "which": "2.0 Å from the defect's centre", "place": "5.9 Å into the GaN from interface 1", "bonds_angstrom": {"N75": 1.918, "N104": 1.927, "N73": 1.927}, "bond_angles_degrees": [110, 111, 111], "iao_charge": 0.7, "Ga 2p shift, eV": {"HSE06": 0.65, "r²SCAN": 0.57, "PBEsol": 0.53}, "parts_of_PBEsol's_shift_eV": {"initial_state": 0.95, "final_state": -0.42}, "change_eV": {"HSE06": 0.64, "r²SCAN": 0.55, "PBEsol": 0.52}, "parts_of_PBEsol's_change_eV": {"initial_state": 0.93, "final_state": -0.41}, "size_check_eV": 0.01}, {"atom": "N73", "which": "3.1 Å from the defect's centre", "place": "6.0 Å into the GaN from interface 2", "bonds_angstrom": {"Ga89": 1.927, "Ga58": 1.945, "Ga86": 1.949, "Ga87": 1.977}, "iao_charge": -0.84, "N 1s shift, eV": {"HSE06": 0.51, "r²SCAN": 0.47, "PBEsol": 0.45}, "parts_of_PBEsol's_shift_eV": {"initial_state": 0.52, "final_state": -0.07}, "change_eV": {"HSE06": 0.44, "r²SCAN": 0.4, "PBEsol": 0.38}, "parts_of_PBEsol's_change_eV": {"initial_state": 0.49, "final_state": -0.11}, "size_check_eV": 0.0}], "near_atoms_angstrom": {"Ga48": [0.01, 0.02, -1.95], "Ga89": [-1.33, 1.32, 0.64], "Ga88": [-0.44, -1.83, 0.63], "Ga81": [1.82, 0.52, 0.64], "N103": [-0.42, -1.78, 2.56], "N73": [-3.06, 0.75, -0.01], "N96": [1.77, 0.5, 2.55], "N36": [1.75, 0.51, -2.58], "N104": [-1.3, 1.31, 2.57], "N66": [2.19, 2.29, 0.0], "N43": [-0.44, -1.74, -2.61], "N65": [3.07, -0.78, -0.03], "N70": [-2.19, -2.3, -0.04], "N75": [-0.88, 3.05, -0.03], "N62": [0.87, -3.06, -0.02], "Ga108": [0.01, 0.02, 3.18], "N44": [-1.3, 1.26, -2.63]}, "PBEsol's initial-state changes of the near atoms' lines, with no hole, eV": {"Ga48 2p": 0.92, "Ga89 2p": 0.93, "Ga88 2p": 0.94, "Ga81 2p": 0.97, "N103 1s": 0.51, "N73 1s": 0.49, "N96 1s": 0.52, "N36 1s": 0.49, "N104 1s": 0.49, "N66 1s": 0.49, "N43 1s": 0.48, "N65 1s": 0.49, "N70 1s": 0.48, "N75 1s": 0.48, "N62 1s": 0.48, "Ga108 2p": 0.36, "N44 1s": 0.48}}, {"charge": "−1", "net_spin_moment_mu_B": 0, "Fermi levels at which our DFT code's HSE06 has it lowest of the charges that stayed at the defect, in eV over the valence edge of GaN where that layer comes nearest, in a gap of 3.21 eV": [3.11, 3.21], "place": "6.0 Å into the GaN from interface 2", "new_bonds_angstrom": {"Ga48–Ga89": 2.66, "Ga81–Ga88": 2.68}, "atoms_with_a_hole": [{"atom": "Ga89", "which": "1.8 Å from the defect's centre", "place": "6.2 Å into the GaN from interface 1", "bonds_angstrom": {"N75": 1.96, "N73": 1.97, "N104": 2.089, "Ga48": 2.655}, "iao_charge": 0.56, "Ga 2p shift, eV": {"HSE06": -0.81, "r²SCAN": -0.8, "PBEsol": -0.75}, "parts_of_PBEsol's_shift_eV": {"initial_state": -0.27, "final_state": -0.48}, "change_eV": {"HSE06": -0.82, "r²SCAN": -0.82, "PBEsol": -0.77}, "parts_of_PBEsol's_change_eV": {"initial_state": -0.29, "final_state": -0.48}, "size_check_eV": 0.01}, {"atom": "N73", "which": "3.2 Å from the defect's centre", "place": "5.9 Å into the GaN from interface 2", "bonds_angstrom": {"Ga87": 1.929, "Ga86": 1.94, "Ga58": 1.943, "Ga89": 1.97}, "iao_charge": -0.85, "N 1s shift, eV": {"HSE06": -0.57, "r²SCAN": -0.56, "PBEsol": -0.52}, "parts_of_PBEsol's_shift_eV": {"initial_state": -0.42, "final_state": -0.1}, "change_eV": {"HSE06": -0.64, "r²SCAN": -0.62, "PBEsol": -0.59}, "parts_of_PBEsol's_change_eV": {"initial_state": -0.46, "final_state": -0.13}, "size_check_eV": 0.0}], "near_atoms_angstrom": {"Ga89": [-1.25, 1.23, 0.35], "Ga81": [1.68, 0.24, 0.7], "Ga88": [-0.17, -1.7, 0.71], "Ga48": [-0.16, 0.18, -1.83], "N104": [-1.25, 1.26, 2.44], "N66": [2.13, 2.15, 0.05], "N70": [-2.06, -2.24, 0.01], "N36": [1.67, 0.49, -2.55], "N43": [-0.44, -1.68, -2.58], "Ga108": [0.04, -0.01, 3.16], "N73": [-3.13, 0.78, -0.05], "N75": [-0.91, 3.12, -0.07], "N96": [1.83, 0.48, 2.65], "N103": [-0.39, -1.85, 2.67], "N65": [3.16, -0.84, -0.01], "N62": [0.94, -3.15, 0.0], "N44": [-1.42, 1.37, -2.81]}, "PBEsol's initial-state changes of the near atoms' lines, with no hole, eV": {"Ga89 2p": -0.29, "Ga81 2p": -0.32, "Ga88 2p": -0.35, "Ga48 2p": -0.4, "N104 1s": -0.19, "N66 1s": -0.25, "N70 1s": -0.27, "N36 1s": -0.29, "N43 1s": -0.31, "Ga108 2p": -0.39, "N73 1s": -0.46, "N75 1s": -0.48, "N96 1s": -0.52, "N103 1s": -0.52, "N65 1s": -0.49, "N62 1s": -0.49, "N44 1s": -0.69}}], "agreement_of_the_functionals_on_the_changes": {"margin": 0.1, "all methods": {"on_each_atom's_sign": {"agree": 5, "disagree": 0}, "on_each_pair's_order": {"agree": 10, "disagree": 0}}, "r²SCAN against HSE06": {"on_each_atom's_sign": {"agree": 5, "disagree": 0}, "on_each_pair's_order": {"agree": 10, "disagree": 0}, "mean_difference": -0.038, "mean_absolute_difference_as_percent_of_the_mean_size": 5.9, "mean_absolute_difference_in_changes_between_atoms_as_percent_of_their_mean_size": 5.4}, "PBEsol against HSE06": {"on_each_atom's_sign": {"agree": 4, "disagree": 0}, "on_each_pair's_order": {"agree": 6, "disagree": 0}, "mean_difference": -0.02, "mean_absolute_difference_as_percent_of_the_mean_size": 11.0, "mean_absolute_difference_in_changes_between_atoms_as_percent_of_their_mean_size": 11.4}}, "median minutes for one hole on 32 CPUs, with each functional starting from the last one's orbitals": {"PBEsol": 5.6, "r²SCAN": 5.7, "HSE06": 44.4}, "run_times": ["single points of the ground state in VASP, in PBEsol, then r²SCAN, then HSE06, 4 runs (291 to 292 atoms): 5,423 to 8,676 s each on 32 vCPUs (AMD EPYC, Intel Xeon).", "single points with a core hole in VASP, in PBEsol, then r²SCAN, then HSE06, 13 runs (291 to 292 atoms): 1,924 to 11,119 s each on 32 vCPUs (AMD EPYC, Intel Xeon).", "single points with a core hole in VASP, in PBEsol, then r²SCAN, 2 runs (291 atoms): 581 to 4,529 s each on 32 vCPUs (AMD EPYC).", "single points with a core hole and no empty bands in VASP, from PBEsol's ground state, in PBEsol, then r²SCAN (291 atoms): 1,028 s on 32 vCPUs (AMD EPYC)."]}